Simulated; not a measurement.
{"series": "Permittivity and gap: Ruddlesden–Popper Sr₄Ti₃O₁₀ with n times 1 La for Sr and 1 Al for Ti, in the lowest arrangement found, stress-free", "what_changes": "the share", "about": "These values are gathered from the members' own records, and the series may have further members that aren't given here. A pair of members is compared in the methods that have both. The methods disagree on it if two put it in opposite orders, each by more than any stated margin, and it's otherwise too close to tell if one is within that margin. Signs are counted likewise. A percentage is null where the mean size is within the margin. Agreement between methods doesn't show that they're right.", "quantities": [{"quantity": "1000 over the mean static permittivity", "methods_and_checks": [{"for": ["n = 0"], "about": "DFT in VASP at 0 K, in small ordered cells, from structures that the learned potential PET-MAD proposed. Each functional has its own relaxations. A ferroelectric cell's permittivity is that of one frozen domain. So a dopant or strain that makes it more polar can lower it here, and yet raise it at room temperature, by bringing the Curie point nearer. No such permittivity has a check against measurements. Of the checks against measurements that bear on such cells, r²SCAN+rVV10 passed 2 and missed 2, as the members' records say."}, {"for": ["n = 1 in 2 formula units, Sr₇LaTi₅AlO₂₀", "n = 2 in 2 formula units, Sr₆La₂Ti₄Al₂O₂₀"], "about": "DFT in VASP at 0 K, in small ordered cells, from structures that the learned potential PET-MAD proposed. Each functional has its own relaxations. A ferroelectric cell's permittivity is that of one frozen domain. So a dopant or strain that makes it more polar can lower it here, and yet raise it at room temperature, by bringing the Curie point nearer. No such permittivity has a check against measurements. Of the checks against measurements that bear on such cells, r²SCAN+rVV10 passed 2 and missed 3, as the members' records say. It missed the check of changes with doping and alloying. A doped cell is one arrangement in one shape of cell, either of which can decide the sign of a change."}], "members": [{"member": "n = 0", "note": "Its own record lists a doubt.", "r²SCAN+rVV10": 5.4, "LDA": 6.7}, {"member": "n = 1 in 2 formula units, Sr₇LaTi₅AlO₂₀", "note": "As the cell repeats, its added La and Al atoms form endless rows of sites under 4 Å apart. Its own record lists a doubt.", "r²SCAN+rVV10": 10.8, "LDA": 12.5}, {"member": "n = 2 in 2 formula units, Sr₆La₂Ti₄Al₂O₂₀", "note": "As the cell repeats, its added La and Al atoms form endless sheets of sites under 4 Å apart. By formal charges, its ions' shifts give a polarisation in µC/cm² of 1.5 in r²SCAN+rVV10, 1.4 in PBEsol and 1.3 in the LDA. Its own record lists a doubt.", "r²SCAN+rVV10": 24.1, "LDA": 24.9}], "agreement": {"margin": 0.4, "all methods": {"on_each_member's_sign": {"agree": 3, "disagree": 0}, "on_each_pair's_order": {"agree": 3, "disagree": 0}}, "LDA against r²SCAN+rVV10": {"on_each_member's_sign": {"agree": 3, "disagree": 0}, "on_each_pair's_order": {"agree": 3, "disagree": 0}, "mean_difference": 1.27, "mean_absolute_difference_as_percent_of_the_mean_size": 9.4, "mean_absolute_difference_in_changes_between_members_as_percent_of_their_mean_size": 4.8}}}, {"quantity": "the permittivity between fields of ±1 MV/cm along the most polarisable axis", "methods_and_checks": [{"for": ["n = 0"], "about": "DFT in VASP at 0 K, in small ordered cells, from structures that the learned potential PET-MAD proposed. Each functional has its own relaxations. Of the checks against measurements that bear on such cells, r²SCAN+rVV10 passed none and missed 1, as the members' records say."}, {"for": ["n = 1 in 2 formula units, Sr₇LaTi₅AlO₂₀", "n = 2 in 2 formula units, Sr₆La₂Ti₄Al₂O₂₀"], "about": "DFT in VASP at 0 K, in small ordered cells, from structures that the learned potential PET-MAD proposed. Each functional has its own relaxations. Of the checks against measurements that bear on such cells, r²SCAN+rVV10 passed none and missed 1, as the members' records say. A doped cell is one arrangement in one shape of cell, either of which can decide the sign of a change."}], "members": [{"member": "n = 0", "note": "Its own record lists a doubt.", "r²SCAN+rVV10": 147.0, "LDA": 135.0}, {"member": "n = 1 in 2 formula units, Sr₇LaTi₅AlO₂₀", "note": "As the cell repeats, its added La and Al atoms form endless rows of sites under 4 Å apart. Its own record lists a doubt.", "r²SCAN+rVV10": 103.0, "LDA": 96.4}, {"member": "n = 2 in 2 formula units, Sr₆La₂Ti₄Al₂O₂₀", "note": "As the cell repeats, its added La and Al atoms form endless sheets of sites under 4 Å apart. Its own record lists a doubt.", "r²SCAN+rVV10": 49.2, "LDA": 47.9}], "agreement": {"margin": 4.0, "all methods": {"on_each_member's_sign": {"agree": 3, "disagree": 0}, "on_each_pair's_order": {"agree": 3, "disagree": 0}}, "LDA against r²SCAN+rVV10": {"on_each_member's_sign": {"agree": 3, "disagree": 0}, "on_each_pair's_order": {"agree": 3, "disagree": 0}, "mean_difference": -6.63, "mean_absolute_difference_as_percent_of_the_mean_size": 6.7, "mean_absolute_difference_in_changes_between_members_as_percent_of_their_mean_size": 10.9}}}, {"quantity": "the gap, in eV", "methods_and_checks": [{"for": ["n = 0"], "about": "DFT in VASP at 0 K, in small ordered cells, from structures that the learned potential PET-MAD proposed. Each functional has its own relaxations, but for the hybrids and any G₀W₀, which are on the r²SCAN+rVV10 structures. Of the checks against measurements that bear on such cells, HSE06 passed 1 and missed none, as the members' records say."}, {"for": ["n = 1 in 2 formula units, Sr₇LaTi₅AlO₂₀", "n = 2 in 2 formula units, Sr₆La₂Ti₄Al₂O₂₀"], "about": "DFT in VASP at 0 K, in small ordered cells, from structures that the learned potential PET-MAD proposed. Each functional has its own relaxations, but for the hybrids and any G₀W₀, which are on the r²SCAN+rVV10 structures. Of the checks against measurements that bear on such cells, HSE06 passed 1 and missed none, as the members' records say. A doped cell is one arrangement in one shape of cell, either of which can decide the sign of a change."}], "members": [{"member": "n = 0", "note": "Its own record lists a doubt.", "r²SCAN+rVV10": 2.27, "LDA": 1.88, "HSE06": 3.4, "dielectric-dependent hybrid": 3.45}, {"member": "n = 1 in 2 formula units, Sr₇LaTi₅AlO₂₀", "note": "As the cell repeats, its added La and Al atoms form endless rows of sites under 4 Å apart. Its own record lists a doubt.", "r²SCAN+rVV10": 2.26, "LDA": 1.86, "HSE06": 3.38, "dielectric-dependent hybrid": 3.52}, {"member": "n = 2 in 2 formula units, Sr₆La₂Ti₄Al₂O₂₀", "note": "As the cell repeats, its added La and Al atoms form endless sheets of sites under 4 Å apart. Its own record lists a doubt.", "r²SCAN+rVV10": 2.36, "LDA": 1.97, "HSE06": 3.48, "dielectric-dependent hybrid": 3.71}], "agreement": {"margin": 0.02, "all methods": {"on_each_member's_sign": {"agree": 3, "disagree": 0}, "on_each_pair's_order": {"agree": 2, "disagree": 0, "too_close_to_tell": 1}}, "LDA against r²SCAN+rVV10": {"on_each_member's_sign": {"agree": 3, "disagree": 0}, "on_each_pair's_order": {"agree": 2, "disagree": 0, "too_close_to_tell": 1}, "mean_difference": -0.393, "mean_absolute_difference_as_percent_of_the_mean_size": 17.1, "mean_absolute_difference_in_changes_between_members_as_percent_of_their_mean_size": 10.0}, "HSE06 against r²SCAN+rVV10": {"on_each_member's_sign": {"agree": 3, "disagree": 0}, "on_each_pair's_order": {"agree": 2, "disagree": 0, "too_close_to_tell": 1}, "mean_difference": 1.12, "mean_absolute_difference_as_percent_of_the_mean_size": 48.9, "mean_absolute_difference_in_changes_between_members_as_percent_of_their_mean_size": 10.0}, "dielectric-dependent hybrid against r²SCAN+rVV10": {"on_each_member's_sign": {"agree": 3, "disagree": 0}, "on_each_pair's_order": {"agree": 2, "disagree": 0, "too_close_to_tell": 1}, "mean_difference": 1.26, "mean_absolute_difference_as_percent_of_the_mean_size": 55.0, "mean_absolute_difference_in_changes_between_members_as_percent_of_their_mean_size": 170.0}}}]}